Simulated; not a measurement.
{"material": "amorphous Y₇₆Al₁₆Si₈ oxide", "family": "amorphous high-κ oxides", "design": {"base": "Y", "second": "Al", "second_percent": 16, "third": "Si", "third_percent": 8, "fourth": null, "fourth_percent": 0, "nitrogen": 0}, "nominal_atomic_percent": {"Al": 6.3, "O": 60.63, "Si": 3.15, "Y": 29.92}, "method": "One cell of this glass, which learned potentials quenched from the melt and DFT then relaxed. One cell's values scatter about the glass's. Springs kept the hot anions from pairing. So fast a quench leaves more disorder than a real glass has, and the composition may really crystallise or unmix. VASP then calculated the cells in r²SCAN+rVV10 at one k-point, without spin. A cell counts as relaxed if no force is over 0.15 eV/Å. A learned potential proposes how the ions follow a strain or a field, and directions in which it slides are pinned. That can leave one cell's modulus a fifth too high. The moduli are Voigt's averages, an upper bound. Neighbours are counted within 1.32 times the cation's usual distance to its three nearest anions, and their means are over the cations. The mean bond length averages each kind of bond's median. The formation energy is from the elements' crystals and molecules, whose runs had their own cutoff and k-meshes, with no correction. The electrons' responses are plain r²SCAN's. The spectrum is of independent electrons on a finer mesh, with the empty bands raised by HSE06's shift. Tauc's line is fitted where α is 30,000 to 200,000 per cm, and no gap is given where it ends well below the cells' lowest transitions. The index is at 633 nm, from ε∞ in a finite field, with that spectrum's dispersion.", "check_against_measurements": {"summary": "Against measurements on dense films and bulk glasses of oxides and oxynitrides, this method's mean error, and its root-mean-square error in a change, were: density 1% low and 5% (45 cases); Young's modulus 18% low and 21% (29 cases); index 1% high and 3% (34 cases); dielectric constant κ 3% low and 37% (76 cases); Tauc gap 13% low and 23% (31 cases, and 1 with no value). Over amorphous materials of all sorts, they were 1% high and 2% for 50 bond lengths, and 1% high and 13% for 53 coordination numbers. No formation energy or thermal conductivity was compared.", "properties": {"density": {"bar": "met", "least_change_taken_as_resolved": "12%"}, "Young's modulus": {"bar": "missed, with an error in a change of 21% (23% among films), against a bar of 11% and 64% for predicting no change", "least_change_taken_as_resolved": "26%"}, "refractive index": {"bar": "missed, with an error in a change of 4.1% among films, against a bar of 3.5% and 19% for predicting no change", "least_change_taken_as_resolved": "7%"}, "dielectric constant κ": {"bar": "missed, with an error in a change of 37% (45% among films), against a bar of 15% and 90% for predicting no change", "least_change_taken_as_resolved": "57%"}, "Tauc gap": {"bar": "missed, with an error in a change of 23%, against a bar of 9% and 39% for predicting no change", "least_change_taken_as_resolved": "26%"}, "mean bond length": {"bar": "missed, with an error in a change of 2.7% among films, against a bar of 2% and 22% for predicting no change", "least_change_taken_as_resolved": "4%"}, "mean coordination number": {"bar": "missed, with an error in a change of 13% (15% among films), against a bar of 10% and 69% for predicting no change", "least_change_taken_as_resolved": "17%"}}}, "atoms_in_the_cell": {"Al": 6, "O": 60, "Si": 3, "Y": 30}, "density_g_per_cm3": 4.611, "youngs_modulus_gpa": 115.176, "mean_coordination": 5.718, "mean_bond_length_angstrom": 2.202, "formation_energy_ev_per_atom": -3.677, "static_dielectric_constant": 14.464, "refractive_index": 1.895, "tauc_gap_ev": 5.279, "bulk_modulus_gpa": 90.719, "shear_modulus_gpa": 44.697, "electronic_dielectric_constant": 3.498, "hse06_gap_between_levels_at_gamma_ev": 4.785, "failures": [], "structure_from_the_learned_potential": {"cubic_cell_side_angstrom": 11.179, "positions_angstrom": {"Al": [[7.808, 5.119, 1.162], [9.475, 4.351, 3.696], [6.207, 8.854, 4.89], [8.674, 5.99, 9.668], [4.82, 5.262, 1.98], [4.068, 9.589, 9.756]], "O": [[3.557, 0.347, 6.584], [3.339, 2.852, 9.123], [4.077, 10.326, 4.247], [7.76, 9.753, 0.59], [4.991, 10.082, 1.61], [2.377, 10.097, 9.796], [4.813, 7.768, 4.802], [0.516, 3.98, 10.882], [10.924, 9.397, 11.09], [10.435, 1.346, 0.836], [1.267, 7.002, 11.104], [10.336, 5.824, 3.126], [2.111, 9.396, 5.781], [4.504, 8.912, 8.113], [1.969, 9.788, 1.797], [3.422, 4.543, 1.095], [7.68, 6.645, 2.035], [5.028, 6.322, 7.18], [6.28, 1.397, 7.801], [10.16, 8.947, 3.129], [7.408, 7.694, 5.591], [8.711, 2.287, 8.212], [4.72, 8.142, 10.561], [10.104, 7.009, 9.324], [2.256, 2.977, 6.402], [4.464, 2.051, 3.916], [6.375, 10.421, 5.71], [10.462, 2.914, 2.853], [7.096, 9.094, 3.386], [8.19, 5.097, 4.915], [0.369, 0.824, 6.497], [10.244, 0.554, 3.595], [6.898, 2.271, 10.263], [7.291, 1.78, 4.693], [10.445, 3.972, 5.278], [5.24, 1.81, 1.31], [5.201, 4.792, 3.593], [4.69, 5.259, 9.697], [0.224, 1.142, 9.353], [8.153, 1.199, 2.166], [5.164, 3.762, 6.239], [10.632, 7.545, 5.564], [8.027, 0.089, 9.26], [2.217, 1.591, 1.185], [10.373, 9.425, 8.329], [8.241, 4.012, 2.451], [1.747, 7.372, 3.313], [7.486, 8.709, 8.379], [5.199, 10.9, 9.865], [6.107, 4.555, 1.005], [7.592, 7.122, 10.535], [1.618, 3.945, 3.679], [4.499, 6.957, 1.756], [9.315, 10.191, 5.897], [7.958, 5.804, 8.039], [2.245, 6.737, 8.568], [10.419, 4.246, 8.426], [8.779, 4.718, 10.879], [2.688, 5.704, 5.843], [1.891, 0.403, 4.322]], "Si": [[2.915, 10.754, 5.301], [9.771, 1.506, 2.314], [7.408, 1.59, 8.909]], "Y": [[3.708, 4.561, 7.728], [3.472, 3.861, 4.701], [6.177, 10.32, 7.914], [3.364, 7.653, 6.614], [0.573, 5.503, 9.432], [0.44, 8.158, 1.709], [8.109, 10.984, 4.157], [9.97, 0.265, 7.748], [2.08, 1.473, 7.947], [6.133, 5.776, 5.401], [1.018, 0.06, 0.174], [6.496, 2.792, 2.875], [5.983, 7.082, 8.925], [6.486, 0.26, 0.39], [3.375, 6.488, 10.961], [4.789, 3.236, 10.765], [0.876, 8.549, 9.396], [8.804, 7.359, 3.753], [10.048, 2.82, 10.186], [1.392, 3.503, 1.568], [5.464, 1.518, 5.79], [3.522, 8.55, 2.971], [3.693, 0.547, 2.429], [8.948, 4.128, 6.868], [9.11, 8.008, 7.043], [0.567, 2.227, 4.833], [0.036, 9.85, 4.799], [8.876, 9.075, 10.154], [0.765, 5.944, 4.656], [6.405, 8.255, 1.248]]}}, "structure_relaxed_by_dft": {"cubic_cell_side_angstrom": 11.173, "positions_angstrom": {"Al": [[7.812, 5.118, 1.159], [9.472, 4.351, 3.686], [6.197, 8.857, 4.887], [8.67, 5.981, 9.655], [4.827, 5.261, 1.97], [4.062, 9.586, 9.754]], "O": [[3.565, 0.347, 6.583], [3.323, 2.857, 9.121], [4.089, 10.321, 4.241], [7.752, 9.748, 0.583], [4.992, 10.08, 1.607], [2.369, 10.086, 9.798], [4.807, 7.767, 4.8], [0.522, 3.946, 10.869], [10.921, 9.379, 11.089], [10.395, 1.33, 0.819], [1.263, 6.991, 11.108], [10.336, 5.823, 3.113], [2.112, 9.392, 5.767], [4.491, 8.908, 8.11], [1.964, 9.787, 1.811], [3.428, 4.545, 1.086], [7.674, 6.637, 2.044], [5.019, 6.32, 7.171], [6.27, 1.401, 7.807], [10.156, 8.946, 3.135], [7.397, 7.696, 5.587], [8.716, 2.284, 8.196], [4.716, 8.14, 10.559], [10.093, 7.014, 9.315], [2.251, 2.965, 6.394], [4.477, 2.048, 3.914], [6.374, 10.421, 5.712], [10.458, 2.914, 2.843], [7.091, 9.093, 3.386], [8.186, 5.104, 4.899], [0.385, 0.792, 6.482], [10.242, 0.556, 3.595], [6.916, 2.281, 10.264], [7.303, 1.791, 4.707], [10.435, 3.972, 5.27], [5.226, 1.817, 1.309], [5.202, 4.783, 3.584], [4.694, 5.257, 9.687], [0.222, 1.136, 9.34], [8.137, 1.191, 2.18], [5.164, 3.763, 6.234], [10.613, 7.517, 5.564], [8.027, 0.088, 9.253], [2.189, 1.591, 1.204], [10.375, 9.423, 8.327], [8.243, 4.003, 2.443], [1.744, 7.37, 3.323], [7.477, 8.71, 8.382], [5.192, 10.899, 9.862], [6.112, 4.553, 0.995], [7.589, 7.108, 10.533], [1.619, 3.951, 3.68], [4.5, 6.954, 1.753], [9.315, 10.171, 5.895], [7.944, 5.811, 8.027], [2.249, 6.715, 8.575], [10.38, 4.272, 8.431], [8.795, 4.72, 10.876], [2.69, 5.694, 5.838], [1.911, 0.422, 4.313]], "Si": [[2.922, 10.751, 5.294], [9.76, 1.502, 2.311], [7.413, 1.589, 8.904]], "Y": [[3.701, 4.562, 7.722], [3.475, 3.854, 4.694], [6.165, 10.317, 7.91], [3.359, 7.646, 6.608], [0.563, 5.498, 9.453], [0.437, 8.148, 1.716], [8.108, 10.975, 4.158], [9.97, 0.26, 7.736], [2.082, 1.459, 7.951], [6.125, 5.779, 5.389], [1.004, 0.061, 0.173], [6.492, 2.794, 2.876], [5.983, 7.074, 8.918], [6.476, 0.26, 0.397], [3.374, 6.484, 10.944], [4.795, 3.232, 10.752], [0.871, 8.539, 9.392], [8.801, 7.358, 3.762], [10.03, 2.812, 10.179], [1.403, 3.519, 1.568], [5.466, 1.519, 5.791], [3.522, 8.542, 2.971], [3.682, 0.548, 2.425], [8.929, 4.134, 6.856], [9.101, 8.009, 7.043], [0.576, 2.229, 4.838], [0.043, 9.864, 4.79], [8.873, 9.069, 10.149], [0.763, 5.936, 4.657], [6.402, 8.249, 1.246]]}}, "run_times": ["melt and quench on the learned potential PET-MAD-S 1.6 (with VASP's single points, to correct its pressure), 6 runs (99 to 102 atoms): 6,520 to 7,647 s each on 4 vCPUs (AMD EPYC).", "r²SCAN+rVV10 relaxation in VASP, 6 runs (99 to 102 atoms): 320 to 2,005 s each on 16 vCPUs (AMD EPYC).", "r²SCAN response to a field in VASP, 4 runs (99 atoms): 2,064 to 2,628 s each on 16 vCPUs (AMD EPYC).", "r²SCAN+rVV10 force constants in VASP, 4 runs (99 atoms): 534 to 744 s each on 16 vCPUs (AMD EPYC).", "r²SCAN+rVV10 elastic constants in VASP, 6 runs (99 to 102 atoms): 775 to 1,832 s each on 16 vCPUs (AMD EPYC).", "HSE06 levels in VASP, 4 runs (99 atoms): 377 to 433 s each on 16 vCPUs (AMD EPYC).", "r²SCAN optical spectrum in VASP, 4 runs (99 atoms): 606 to 1,075 s each on 16 vCPUs (AMD EPYC, Intel Xeon)."]}